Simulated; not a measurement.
{"series": "on several surfaces: first TaCl₅ binds at X–H and loses Cl as HCl; and in this step NH₃ replaces the grafted group's Cl with NH₂, releasing HCl", "what_changes": "the surface", "about": "These values are gathered from the members' own records, and the series may have further members that aren't given here. A pair of members is compared in the methods that have both. The methods disagree on it if two put it in opposite orders, each by more than any stated margin, and it's otherwise too close to tell if one is within that margin. Signs are counted likewise. A percentage is null where the mean size is within the margin. Agreement between methods doesn't show that they're right.", "quantities": [{"quantity": "the barrier from the lowest earlier minimum on the surface to the saddle, in eV", "methods_and_checks": ["Plane-wave PAW DFT on slabs in the DFT code, with no zero-point terms. A learned potential proposed the structures, r²SCAN+rVV10 converged them, and any other method is a single point on those. This sort of step missed our check against measurements. Against 4 measured apparent activation energies, of silanes with silica's OH and of water with Al–CH₃, with zero-point terms added, r²SCAN+rVV10 was off by 0.27 eV on average (31% of their mean size), and too low in 2. On the same structures the error was 0.26 eV (30%) in HSE06-D3(BJ), 0.28 eV (33%) in rev-vdW-DF2, 0.48 eV (56%) in RPBE. Of 5 differences over 0.3 eV between those cases, r²SCAN+rVV10 had the right sign in 3, and was off by 0.45 eV (55%) on average. One reference was measured in supercritical CO₂, and one is our slope through two measured rates. No barrier of a metal precursor, or on a nitride, was checked. As a rough test of energies, one molecule's ligand exchanges in r²SCAN+rVV10 released this share of a whole cycle's measured heat, which includes the film's condensation: 72% for Al₂O₃. RPBE has no dispersion term, so can put a state that dispersion binds, as it does a large adsorbed molecule, far too high. The methods' agreement is therefore also counted without it."], "members": [{"member": "α-cristobalite SiO₂(101) with 4.9 single silanols per nm²", "r²SCAN+rVV10": 1.54, "HSE06-D3(BJ)": 1.57, "rev-vdW-DF2": 1.48, "RPBE": 1.51, "ωB97M-V": 1.64}, {"member": "β-Si₃N₄(0001) with 6.0 NH₂ and 6.0 NH per nm²", "note": "Its own record lists a doubt. Its saddle is very loose, or another motion's.", "r²SCAN+rVV10": 1.17, "HSE06-D3(BJ)": 1.13, "rev-vdW-DF2": 1.07, "RPBE": 1.1, "ωB97M-V": 1.3}, {"member": "θ-TaN(0001), with a full layer of NH in the places of the next N", "note": "No path was found."}], "agreement": {"margin": 0.03, "all methods but RPBE": {"on_each_member's_sign": {"agree": 2, "disagree": 0}, "on_each_pair's_order": {"agree": 1, "disagree": 0}}, "all methods": {"on_each_member's_sign": {"agree": 2, "disagree": 0}, "on_each_pair's_order": {"agree": 1, "disagree": 0}}, "HSE06-D3(BJ) against r²SCAN+rVV10": {"on_each_member's_sign": {"agree": 2, "disagree": 0}, "on_each_pair's_order": {"agree": 1, "disagree": 0}, "mean_difference": -0.005, "mean_absolute_difference_as_percent_of_the_mean_size": 2.6, "mean_absolute_difference_in_changes_between_members_as_percent_of_their_mean_size": 18.9}, "rev-vdW-DF2 against r²SCAN+rVV10": {"on_each_member's_sign": {"agree": 2, "disagree": 0}, "on_each_pair's_order": {"agree": 1, "disagree": 0}, "mean_difference": -0.08, "mean_absolute_difference_as_percent_of_the_mean_size": 5.9, "mean_absolute_difference_in_changes_between_members_as_percent_of_their_mean_size": 10.8}, "ωB97M-V against r²SCAN+rVV10": {"on_each_member's_sign": {"agree": 2, "disagree": 0}, "on_each_pair's_order": {"agree": 1, "disagree": 0}, "mean_difference": 0.115, "mean_absolute_difference_as_percent_of_the_mean_size": 8.5, "mean_absolute_difference_in_changes_between_members_as_percent_of_their_mean_size": 8.1}, "RPBE against r²SCAN+rVV10": {"on_each_member's_sign": {"agree": 2, "disagree": 0}, "on_each_pair's_order": {"agree": 1, "disagree": 0}, "mean_difference": -0.05, "mean_absolute_difference_as_percent_of_the_mean_size": 3.7, "mean_absolute_difference_in_changes_between_members_as_percent_of_their_mean_size": 10.8}}}, {"quantity": "the largest rise on the whole way from the reactants to the products, any desorption included, in eV", "methods_and_checks": ["Plane-wave PAW DFT on slabs in the DFT code, with no zero-point terms. A learned potential proposed the structures, r²SCAN+rVV10 converged them, and any other method is a single point on those. This sort of step missed our check against measurements. Against 4 measured apparent activation energies, of silanes with silica's OH and of water with Al–CH₃, with zero-point terms added, r²SCAN+rVV10 was off by 0.27 eV on average (31% of their mean size), and too low in 2. On the same structures the error was 0.26 eV (30%) in HSE06-D3(BJ), 0.28 eV (33%) in rev-vdW-DF2, 0.48 eV (56%) in RPBE. Of 5 differences over 0.3 eV between those cases, r²SCAN+rVV10 had the right sign in 3, and was off by 0.45 eV (55%) on average. One reference was measured in supercritical CO₂, and one is our slope through two measured rates. No barrier of a metal precursor, or on a nitride, was checked. As a rough test of energies, one molecule's ligand exchanges in r²SCAN+rVV10 released this share of a whole cycle's measured heat, which includes the film's condensation: 72% for Al₂O₃. RPBE has no dispersion term, so can put a state that dispersion binds, as it does a large adsorbed molecule, far too high. The methods' agreement is therefore also counted without it."], "members": [{"member": "α-cristobalite SiO₂(101) with 4.9 single silanols per nm²", "r²SCAN+rVV10": 1.98, "HSE06-D3(BJ)": 1.93, "rev-vdW-DF2": 1.81, "RPBE": 1.51, "ωB97M-V": 1.9}, {"member": "β-Si₃N₄(0001) with 6.0 NH₂ and 6.0 NH per nm²", "note": "Its own record lists a doubt.", "r²SCAN+rVV10": 1.85, "HSE06-D3(BJ)": 1.82, "rev-vdW-DF2": 1.71, "RPBE": 1.28, "ωB97M-V": 1.84}, {"member": "θ-TaN(0001), with a full layer of NH in the places of the next N", "note": "No path was found."}], "agreement": {"margin": 0.03, "all methods but RPBE": {"on_each_member's_sign": {"agree": 2, "disagree": 0}, "on_each_pair's_order": {"agree": 1, "disagree": 0}}, "all methods": {"on_each_member's_sign": {"agree": 2, "disagree": 0}, "on_each_pair's_order": {"agree": 1, "disagree": 0}}, "HSE06-D3(BJ) against r²SCAN+rVV10": {"on_each_member's_sign": {"agree": 2, "disagree": 0}, "on_each_pair's_order": {"agree": 1, "disagree": 0}, "mean_difference": -0.04, "mean_absolute_difference_as_percent_of_the_mean_size": 2.1, "mean_absolute_difference_in_changes_between_members_as_percent_of_their_mean_size": 15.4}, "rev-vdW-DF2 against r²SCAN+rVV10": {"on_each_member's_sign": {"agree": 2, "disagree": 0}, "on_each_pair's_order": {"agree": 1, "disagree": 0}, "mean_difference": -0.155, "mean_absolute_difference_as_percent_of_the_mean_size": 8.1, "mean_absolute_difference_in_changes_between_members_as_percent_of_their_mean_size": 23.1}, "ωB97M-V against r²SCAN+rVV10": {"on_each_member's_sign": {"agree": 2, "disagree": 0}, "on_each_pair's_order": {"agree": 1, "disagree": 0}, "mean_difference": -0.045, "mean_absolute_difference_as_percent_of_the_mean_size": 2.3, "mean_absolute_difference_in_changes_between_members_as_percent_of_their_mean_size": 53.8}, "RPBE against r²SCAN+rVV10": {"on_each_member's_sign": {"agree": 2, "disagree": 0}, "on_each_pair's_order": {"agree": 1, "disagree": 0}, "mean_difference": -0.52, "mean_absolute_difference_as_percent_of_the_mean_size": 27.2, "mean_absolute_difference_in_changes_between_members_as_percent_of_their_mean_size": 76.9}}}, {"quantity": "the saddle's energy from the gas, in eV", "methods_and_checks": ["Plane-wave PAW DFT on slabs in the DFT code, with no zero-point terms. A learned potential proposed the structures, r²SCAN+rVV10 converged them, and any other method is a single point on those. This sort of step missed our check against measurements. Against 4 measured apparent activation energies, of silanes with silica's OH and of water with Al–CH₃, with zero-point terms added, r²SCAN+rVV10 was off by 0.27 eV on average (31% of their mean size), and too low in 2. On the same structures the error was 0.26 eV (30%) in HSE06-D3(BJ), 0.28 eV (33%) in rev-vdW-DF2, 0.48 eV (56%) in RPBE. Of 5 differences over 0.3 eV between those cases, r²SCAN+rVV10 had the right sign in 3, and was off by 0.45 eV (55%) on average. One reference was measured in supercritical CO₂, and one is our slope through two measured rates. No barrier of a metal precursor, or on a nitride, was checked. As a rough test of energies, one molecule's ligand exchanges in r²SCAN+rVV10 released this share of a whole cycle's measured heat, which includes the film's condensation: 72% for Al₂O₃. RPBE has no dispersion term, so can put a state that dispersion binds, as it does a large adsorbed molecule, far too high. The methods' agreement is therefore also counted without it."], "members": [{"member": "α-cristobalite SiO₂(101) with 4.9 single silanols per nm²", "r²SCAN+rVV10": 0.05, "HSE06-D3(BJ)": 0.03, "rev-vdW-DF2": 0.08, "RPBE": 0.34, "ωB97M-V": 0.16}, {"member": "β-Si₃N₄(0001) with 6.0 NH₂ and 6.0 NH per nm²", "note": "Its own record lists a doubt. Its saddle is very loose, or another motion's.", "r²SCAN+rVV10": 0.25, "HSE06-D3(BJ)": 0.27, "rev-vdW-DF2": 0.26, "RPBE": 0.7, "ωB97M-V": 0.36}, {"member": "θ-TaN(0001), with a full layer of NH in the places of the next N", "note": "No path was found."}], "agreement": {"margin": 0.03, "all methods but RPBE": {"on_each_member's_sign": {"agree": 1, "disagree": 0, "too_close_to_tell": 1}, "on_each_pair's_order": {"agree": 1, "disagree": 0}}, "all methods": {"on_each_member's_sign": {"agree": 1, "disagree": 0, "too_close_to_tell": 1}, "on_each_pair's_order": {"agree": 1, "disagree": 0}}, "HSE06-D3(BJ) against r²SCAN+rVV10": {"on_each_member's_sign": {"agree": 1, "disagree": 0, "too_close_to_tell": 1}, "on_each_pair's_order": {"agree": 1, "disagree": 0}, "mean_difference": 0.0, "mean_absolute_difference_as_percent_of_the_mean_size": 13.3, "mean_absolute_difference_in_changes_between_members_as_percent_of_their_mean_size": 20.0}, "rev-vdW-DF2 against r²SCAN+rVV10": {"on_each_member's_sign": {"agree": 2, "disagree": 0}, "on_each_pair's_order": {"agree": 1, "disagree": 0}, "mean_difference": 0.02, "mean_absolute_difference_as_percent_of_the_mean_size": 13.3, "mean_absolute_difference_in_changes_between_members_as_percent_of_their_mean_size": 10.0}, "ωB97M-V against r²SCAN+rVV10": {"on_each_member's_sign": {"agree": 2, "disagree": 0}, "on_each_pair's_order": {"agree": 1, "disagree": 0}, "mean_difference": 0.11, "mean_absolute_difference_as_percent_of_the_mean_size": 73.3, "mean_absolute_difference_in_changes_between_members_as_percent_of_their_mean_size": 0.0}, "RPBE against r²SCAN+rVV10": {"on_each_member's_sign": {"agree": 2, "disagree": 0}, "on_each_pair's_order": {"agree": 1, "disagree": 0}, "mean_difference": 0.37, "mean_absolute_difference_as_percent_of_the_mean_size": 246.7, "mean_absolute_difference_in_changes_between_members_as_percent_of_their_mean_size": 80.0}}}, {"quantity": "the adsorption energy, in eV", "methods_and_checks": ["Plane-wave PAW DFT on slabs in the DFT code, with no zero-point terms. A learned potential proposed the structures, r²SCAN+rVV10 converged them, and any other method is a single point on those. This sort of step missed our check against measurements. Against 4 measured apparent activation energies, of silanes with silica's OH and of water with Al–CH₃, with zero-point terms added, r²SCAN+rVV10 was off by 0.27 eV on average (31% of their mean size), and too low in 2. On the same structures the error was 0.26 eV (30%) in HSE06-D3(BJ), 0.28 eV (33%) in rev-vdW-DF2, 0.48 eV (56%) in RPBE. Of 5 differences over 0.3 eV between those cases, r²SCAN+rVV10 had the right sign in 3, and was off by 0.45 eV (55%) on average. One reference was measured in supercritical CO₂, and one is our slope through two measured rates. No barrier of a metal precursor, or on a nitride, was checked. As a rough test of energies, one molecule's ligand exchanges in r²SCAN+rVV10 released this share of a whole cycle's measured heat, which includes the film's condensation: 72% for Al₂O₃. RPBE has no dispersion term, so can put a state that dispersion binds, as it does a large adsorbed molecule, far too high. The methods' agreement is therefore also counted without it."], "members": [{"member": "α-cristobalite SiO₂(101) with 4.9 single silanols per nm²", "note": "In its adsorbed state a bond of the surface's own has already changed.", "r²SCAN+rVV10": -1.49, "HSE06-D3(BJ)": -1.54, "rev-vdW-DF2": -1.4, "RPBE": -1.17, "ωB97M-V": -1.48}, {"member": "β-Si₃N₄(0001) with 6.0 NH₂ and 6.0 NH per nm²", "note": "Its own record lists a doubt.", "r²SCAN+rVV10": -0.92, "HSE06-D3(BJ)": -0.86, "rev-vdW-DF2": -0.81, "RPBE": -0.39, "ωB97M-V": -0.94}, {"member": "θ-TaN(0001), with a full layer of NH in the places of the next N", "note": "Its own record lists a doubt.", "r²SCAN+rVV10": -0.59, "rev-vdW-DF2": -0.5, "RPBE": -0.11}], "agreement": {"margin": 0.03, "all methods but RPBE": {"on_each_member's_sign": {"agree": 3, "disagree": 0}, "on_each_pair's_order": {"agree": 3, "disagree": 0}}, "all methods": {"on_each_member's_sign": {"agree": 3, "disagree": 0}, "on_each_pair's_order": {"agree": 3, "disagree": 0}}, "rev-vdW-DF2 against r²SCAN+rVV10": {"on_each_member's_sign": {"agree": 3, "disagree": 0}, "on_each_pair's_order": {"agree": 3, "disagree": 0}, "mean_difference": 0.0967, "mean_absolute_difference_as_percent_of_the_mean_size": 9.7, "mean_absolute_difference_in_changes_between_members_as_percent_of_their_mean_size": 2.2}, "HSE06-D3(BJ) against r²SCAN+rVV10": {"on_each_member's_sign": {"agree": 2, "disagree": 0}, "on_each_pair's_order": {"agree": 1, "disagree": 0}, "mean_difference": 0.005, "mean_absolute_difference_as_percent_of_the_mean_size": 4.6, "mean_absolute_difference_in_changes_between_members_as_percent_of_their_mean_size": 19.3}, "ωB97M-V against r²SCAN+rVV10": {"on_each_member's_sign": {"agree": 2, "disagree": 0}, "on_each_pair's_order": {"agree": 1, "disagree": 0}, "mean_difference": -0.005, "mean_absolute_difference_as_percent_of_the_mean_size": 1.2, "mean_absolute_difference_in_changes_between_members_as_percent_of_their_mean_size": 5.3}, "RPBE against r²SCAN+rVV10": {"on_each_member's_sign": {"agree": 3, "disagree": 0}, "on_each_pair's_order": {"agree": 3, "disagree": 0}, "mean_difference": 0.443, "mean_absolute_difference_as_percent_of_the_mean_size": 44.3, "mean_absolute_difference_in_changes_between_members_as_percent_of_their_mean_size": 23.3}}}, {"quantity": "the reaction energy, in eV", "methods_and_checks": ["Plane-wave PAW DFT on slabs in the DFT code, with no zero-point terms. A learned potential proposed the structures, r²SCAN+rVV10 converged them, and any other method is a single point on those. This sort of step missed our check against measurements. Against 4 measured apparent activation energies, of silanes with silica's OH and of water with Al–CH₃, with zero-point terms added, r²SCAN+rVV10 was off by 0.27 eV on average (31% of their mean size), and too low in 2. On the same structures the error was 0.26 eV (30%) in HSE06-D3(BJ), 0.28 eV (33%) in rev-vdW-DF2, 0.48 eV (56%) in RPBE. Of 5 differences over 0.3 eV between those cases, r²SCAN+rVV10 had the right sign in 3, and was off by 0.45 eV (55%) on average. One reference was measured in supercritical CO₂, and one is our slope through two measured rates. No barrier of a metal precursor, or on a nitride, was checked. As a rough test of energies, one molecule's ligand exchanges in r²SCAN+rVV10 released this share of a whole cycle's measured heat, which includes the film's condensation: 72% for Al₂O₃. RPBE has no dispersion term, so can put a state that dispersion binds, as it does a large adsorbed molecule, far too high. The methods' agreement is therefore also counted without it."], "members": [{"member": "α-cristobalite SiO₂(101) with 4.9 single silanols per nm²", "note": "In RPBE another of its products lies lower.", "r²SCAN+rVV10": 0.37, "HSE06-D3(BJ)": 0.37, "rev-vdW-DF2": 0.36, "RPBE": 0.38, "ωB97M-V": 0.29}, {"member": "β-Si₃N₄(0001) with 6.0 NH₂ and 6.0 NH per nm²", "note": "Its own record lists a doubt.", "r²SCAN+rVV10": 0.88, "HSE06-D3(BJ)": 0.91, "rev-vdW-DF2": 0.85, "RPBE": 0.84, "ωB97M-V": 0.85}, {"member": "θ-TaN(0001), with a full layer of NH in the places of the next N", "note": "Its own record lists a doubt.", "r²SCAN+rVV10": 0.65, "rev-vdW-DF2": 0.63, "RPBE": 0.65}], "agreement": {"margin": 0.03, "all methods but RPBE": {"on_each_member's_sign": {"agree": 3, "disagree": 0}, "on_each_pair's_order": {"agree": 3, "disagree": 0}}, "all methods": {"on_each_member's_sign": {"agree": 3, "disagree": 0}, "on_each_pair's_order": {"agree": 3, "disagree": 0}}, "rev-vdW-DF2 against r²SCAN+rVV10": {"on_each_member's_sign": {"agree": 3, "disagree": 0}, "on_each_pair's_order": {"agree": 3, "disagree": 0}, "mean_difference": -0.02, "mean_absolute_difference_as_percent_of_the_mean_size": 3.2, "mean_absolute_difference_in_changes_between_members_as_percent_of_their_mean_size": 3.9}, "HSE06-D3(BJ) against r²SCAN+rVV10": {"on_each_member's_sign": {"agree": 2, "disagree": 0}, "on_each_pair's_order": {"agree": 1, "disagree": 0}, "mean_difference": 0.015, "mean_absolute_difference_as_percent_of_the_mean_size": 2.4, "mean_absolute_difference_in_changes_between_members_as_percent_of_their_mean_size": 5.9}, "ωB97M-V against r²SCAN+rVV10": {"on_each_member's_sign": {"agree": 2, "disagree": 0}, "on_each_pair's_order": {"agree": 1, "disagree": 0}, "mean_difference": -0.055, "mean_absolute_difference_as_percent_of_the_mean_size": 8.8, "mean_absolute_difference_in_changes_between_members_as_percent_of_their_mean_size": 9.8}, "RPBE against r²SCAN+rVV10": {"on_each_member's_sign": {"agree": 3, "disagree": 0}, "on_each_pair's_order": {"agree": 3, "disagree": 0}, "mean_difference": -0.01, "mean_absolute_difference_as_percent_of_the_mean_size": 2.6, "mean_absolute_difference_in_changes_between_members_as_percent_of_their_mean_size": 9.8}}}]}